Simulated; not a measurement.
{"property": "core-level binding energies and their shifts (XPS)", "surface": "bare Pd(111)", "species": "SiH3(NSi2H6) (trisilylamine), after a reaction on the surface. It is split into H6NSi3 (bonded to the surface's Pd) and 3 × H (bonded to the surface's Pd). Within the adsorbate 3 Si–H bonds opened.", "structure_from": "r²SCAN+rVV10 in our DFT code relaxed it, after a search with a learned potential. That search was for the whole adsorbate and met this product on the way, so other products may lie lower, and the barrier to it wasn't calculated. In that functional it lies at -6.27 eV from the clean slab and the free adsorbate.", "series": ["Core levels of the products of the adsorption of the monoaminosilanes on bare Pd(111), changing the amino group", "Core levels of the products of the adsorption of SiH3(NSi2H6) on the close-packed faces of bare metals, changing the metal"], "slab": "The slab was cut from the bulk crystal, with 4 atomic layers. The lowest 2 are held at the bulk's places. Here its cell has 64 Pd, 3 Si, 9 H and N in all, on 1.05 nm², which makes 0.95 of the added species per nm².", "definition": "A binding energy is the energy that takes one electron out of that atom's core shell, with the other electrons relaxed and the nuclei held, as in the main line of an X-ray photoelectron spectrum (XPS). It counts from the Fermi level. For a shift from a gas, the clean face's work function is added. A shift is this line less the other, so that a positive one is a higher binding energy. Its initial-state part is the change in the depth of the shell's Kohn–Sham level without a hole, and its final-state part is the rest, which is negative where the hole is better screened. Satellites, multiplets and vibrations are left out.", "method": "Plane-wave PAW DFT in VASP 6.6.1, in r²SCAN, RPBE and PBEsol, all on that one structure, with a cutoff of 450 eV, real-space projectors, Gaussian smearing of 0.15 eV, a shifted 3×3 mesh, and the Coulomb kernel cut off across the vacuum. The PAW files are Pd, Si_GW, H and N_GW. Each energy is the difference of two self-consistent total energies, with and without the hole (ΔSCF). The hole is spherical and has no spin, and the rest of the core is frozen. The runs have no spin. The electron goes to the Fermi level. Our own classical correction, for a charge and its mirror image with the calculated dipole, takes out the repulsion of the hole's periodic images. Charges are Bader's, from critic2, and count the hole's own. They're only a rough guide to a shift, since a hole makes its atom's basin swell, and the border between two atoms of one element moves easily. So a species' gain of Bader electrons overstates what the hole draws from the slab, most of all where its atom is bonded to the surface. A bond here is a distance within about 0.4 Å of the sum of two covalent radii. For H that is 0.3 Å, so a line's fragment may be named without an H that bridges to the surface.", "scale": "The calculation gives only differences, so each functional is made to match one measured line of each element, which no shift depends on: Si 2p3/2 at 107.1 eV in SiH4 gas (our estimate from the 107.3 eV that Ozaki et al., 2016 give for Si 2p, which we take for the doublet's centre); N 1s at 405.52 eV in NH3 gas (as given by Jana and Herbert, 2023); Pd 3d5/2 at 335.08 eV from the Fermi level in palladium (as given by NIST Technical Note 1289).", "known_errors": "Our lab check was on faces of metals, clean and with atoms or small molecules. r²SCAN missed 19 measured shifts of the substrate's own top atoms by 0.07 eV on average, or 20% of their mean size (RPBE by 0.06 eV and PBEsol by 0.06 eV), and by 0.1 at most, and had the right sign in 15 of the 15 of 0.2 eV or more. It missed 34 binding energies by 0.20 eV on average, or 0.05% (RPBE by 0.26 eV and PBEsol by 0.27 eV), and by 0.7 at most. In a change of those from one species or surface to another it missed by 0.29 eV, or 23% of the changes' mean size. That met our own marks. It had no case like this one, with such a species on this sort of substrate, so these values' errors may be larger. On the molecules by which we chose the PAW files, r²SCAN's shifts differed on average from those of all-electron PySCF, whose whole core relaxes, by 0.18 eV for Si (7%; 6 molecules; 0.11 eV in the final-state part alone), 0.04 eV for N (1%; 8 molecules; 0.02 eV in the final-state part alone) and 0.12 eV for Pd (in a shift of only 0.0; 2 molecules; 0.01 eV in the final-state part alone). In tests on Al, Cu or Ru, a line moved by 0.02 eV on average and 0.07 at most with the holes twice as far apart, at the same coverage (6 holes, in PBEsol); by 0.01 eV on average and 0.02 at most with a finer k-mesh (6 holes, in PBEsol); by 0.04 eV on average and 0.14 at most with a cutoff of 600 eV and exact projectors (6 holes, in r²SCAN). At the top of a tall species the holes' distance moved one by 0.11 eV. No thicker slab of a metal was tested. No shift of a surface species from a free molecule was checked against measurements, and such a one also has the error of the face's vacuum level. The lines are for this coverage, and include the field of the species in the other cells. In three PBEsol tests outside metals, a quarter of the coverage moved a line by 0.14 to 0.37 eV, or 14 to 27% of the species' change to the vacuum level. A line also depends on its structure: bonds 0.02 Å shorter moved one molecule's Hf 4f by 0.22 eV.", "substrate": {"about": "Its own lines are of a hole in a supercell of 64 atoms of the bulk crystal, at the slab's calculated lattice. The scales' crystals have lattices of their own, so even a pure metal's line can differ a little from the one that sets its scale.", "binding_energy_eV": {"Pd 3d5/2": {"r²SCAN": 335.09, "RPBE": 335.09, "PBEsol": 335.09}}, "clean_face's_work_function_eV": {"r²SCAN": 5.28, "RPBE": 5.08, "PBEsol": 5.4}, "work_function_with_the_species_in_r²SCAN_eV": 4.87}, "lines": [{"line": "Si 2p3/2", "atom": "Si1", "which_is": "Si in H6NSi3, bonded to 2 H and N, and to 3 Pd of the surface", "atoms_like_it_with_itself": 3, "bond_lengths_ang": {"H": [1.49, 1.66], "N": [1.8], "surface Pd": [2.3, 2.38, 2.66]}, "height_over_the_clean_face's_outermost_heavy_atom_ang": 1.9, "binding_energy_eV": {"r²SCAN": 100.16, "RPBE": 100.18, "PBEsol": 100.19}, "shifts": [{"from": "free SiH3(NSi2H6)'s Si bonded to 3 H and N", "eV": {"r²SCAN": -1.72, "RPBE": -1.82, "PBEsol": -1.52}, "initial-state_part_in_r²SCAN_eV": 1.52, "final-state_part_in_r²SCAN_eV": -3.24}], "in_r²SCAN": {"bader_charge_without_and_with_the_hole_e": [2.32, 1.31], "species'_gain_of_bader_electrons_with_the_hole": 1.3, "correction_for_the_hole's_images_already_included_eV": 0.0}}, {"line": "N 1s", "atom": "N2", "which_is": "N in H6NSi3, bonded to 3 Si, and to Pd of the surface", "atoms_like_it_with_itself": 1, "bond_lengths_ang": {"Si": [1.79, 1.79, 1.8], "surface Pd": [2.3]}, "height_over_the_clean_face's_outermost_heavy_atom_ang": 2.2, "binding_energy_eV": {"r²SCAN": 397.01, "RPBE": 397.06, "PBEsol": 397.23}, "shifts": [{"from": "free SiH3(NSi2H6)'s N bonded to 3 Si", "eV": {"r²SCAN": -1.58, "RPBE": -1.67, "PBEsol": -1.38}, "initial-state_part_in_r²SCAN_eV": 1.68, "final-state_part_in_r²SCAN_eV": -3.26}], "in_r²SCAN": {"bader_charge_without_and_with_the_hole_e": [-2.14, -1.73], "species'_gain_of_bader_electrons_with_the_hole": 0.93, "correction_for_the_hole's_images_already_included_eV": 0.0}}, {"line": "Pd 3d5/2", "atom": "Pd3", "which_is": "surface Pd bonded to 9 Pd, and to N and 3 Si of the species", "atoms_like_it_with_itself": 1, "bond_lengths_ang": {"Pd": "2.68 to 2.82", "species N": [2.3], "species Si": [2.64, 2.66, 2.68]}, "height_over_the_clean_face's_outermost_heavy_atom_ang": -0.1, "binding_energy_eV": {"r²SCAN": 335.5, "RPBE": 335.48, "PBEsol": 335.46}, "shifts": [{"from": "the substrate's own line", "eV": {"r²SCAN": 0.41, "RPBE": 0.4, "PBEsol": 0.37}, "initial-state_part_in_r²SCAN_eV": 0.2, "final-state_part_in_r²SCAN_eV": 0.21}], "in_r²SCAN": {"bader_charge_without_and_with_the_hole_e": [-0.01, 0.2], "correction_for_the_hole's_images_already_included_eV": 0.0}}, {"line": "Pd 3d5/2", "atom": "Pd4", "which_is": "surface Pd bonded to H and 9 Pd", "atoms_like_it_with_itself": 6, "bond_lengths_ang": {"H": [1.77], "Pd": "2.70 to 2.80"}, "height_over_the_clean_face's_outermost_heavy_atom_ang": 0.0, "binding_energy_eV": {"r²SCAN": 335.07, "RPBE": 335.05, "PBEsol": 335.02}, "shifts": [{"from": "the substrate's own line", "eV": {"r²SCAN": -0.01, "RPBE": -0.04, "PBEsol": -0.07}, "initial-state_part_in_r²SCAN_eV": -0.29, "final-state_part_in_r²SCAN_eV": 0.28}], "in_r²SCAN": {"bader_charge_without_and_with_the_hole_e": [0.0, 0.19], "correction_for_the_hole's_images_already_included_eV": 0.0}}, {"line": "Pd 3d5/2", "atom": "Pd5", "which_is": "surface Pd bonded to H and 9 Pd, and to Si of the species", "atoms_like_it_with_itself": 6, "bond_lengths_ang": {"H": [1.84], "Pd": "2.74 to 2.82", "species Si": [2.3]}, "height_over_the_clean_face's_outermost_heavy_atom_ang": 0.1, "binding_energy_eV": {"r²SCAN": 336.01, "RPBE": 335.91, "PBEsol": 335.85}, "shifts": [{"from": "the substrate's own line", "eV": {"r²SCAN": 0.92, "RPBE": 0.83, "PBEsol": 0.77}, "initial-state_part_in_r²SCAN_eV": 0.29, "final-state_part_in_r²SCAN_eV": 0.63}], "in_r²SCAN": {"bader_charge_without_and_with_the_hole_e": [-0.31, -0.03], "range_of_the_like_atoms'_initial-state_shifts_from_this_one_eV": [-0.04, 0.1], "correction_for_the_hole's_images_already_included_eV": 0.0}}], "agreement_of_the_functionals": {"shifts_whose_sign_they_agree_on": 4, "shifts_whose_sign_they_disagree_on": 0, "other_shifts_within_0.1_eV_of_zero_in_one_or_more": 1, "their_mean_span": "0.17 eV, or 18% of the shifts' mean size"}, "clean_face's_top_atoms'_binding_energies_in_r²SCAN_eV": ["Pd bonded to 9 Pd, 0.0 Å deep: 334.83", "Pd bonded to 12 Pd, 2.2 Å deep: 335.02"], "structure": {"about": "In Å, with z along the outward normal. The atoms with lines are numbered, and the rest of the species and the slab's nearest atoms follow.", "cell_ang": [[11.004, 0.0, 0.0], [-5.502, 9.529, 0.0], [0.0, 0.0, 20.0]], "atoms": ["Si1 0.00 0.00 0.00", "N2 0.07 1.77 0.31", "Pd3 0.11 1.77 -1.99", "Pd4 2.83 -3.00 -1.83", "Pd5 -1.26 -0.64 -1.81", "Si -1.41 2.73 0.00", "H -2.65 1.62 0.00", "H -1.67 3.52 1.22", "Si 1.64 2.56 0.01", "H 1.34 4.19 0.02", "H 2.46 2.38 1.23", "H 1.59 -0.49 0.02", "H -0.55 -0.63 1.23", "Pd 1.53 -0.64 -1.71", "Pd 1.49 4.21 -1.72", "Pd -2.69 1.74 -1.73", "H 4.23 -3.70 -1.01", "H -2.71 -1.45 -1.01", "Pd -1.28 4.15 -1.80", "Pd 2.87 1.77 -1.77", "Pd -1.28 2.56 -4.13", "Pd 0.12 0.16 -4.13", "Pd 1.50 2.57 -4.14", "Pd 0.12 -3.03 -1.87", "Pd 1.47 -5.37 -1.88", "Pd -2.63 -3.01 -1.83", "Pd 1.50 -2.19 -4.09", "Pd 4.24 -0.62 -1.87", "Pd 2.86 -4.58 -4.12", "Pd 5.62 -2.97 -1.83", "Pd -2.63 0.19 -4.09", "Pd -4.06 -0.62 -1.84", "Pd 4.24 -2.21 -4.12", "Pd -1.27 -2.21 -4.12", "H -6.67 2.60 -1.00", "Pd -5.40 1.74 -1.84", "Pd -1.24 -5.36 -1.83"]}, "run_times": ["the ground state of a slab in VASP, in PBEsol and then RPBE and then r²SCAN (77 atoms): 1,718 s on 16 vCPUs (AMD EPYC).", "a core hole of a slab in VASP, in PBEsol and then RPBE and then r²SCAN, 5 runs (77 atoms): 1,712 to 2,105 s each on 16 vCPUs (AMD EPYC, Intel Xeon)."]}